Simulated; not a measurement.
{"formula": "Zr6Co2Sn", "space_group": "Immm", "property": "Mössbauer parameters", "of": {"nucleus": "119Sn"}, "method": {"name": "r²SCAN", "program": "dft", "known_error": "In our tests its isomer shifts missed 27 measured ones by 0.12 mm/s on average, and its splittings were typically a quarter off, and too large for tin(II)."}, "notes": ["The parameters are for atoms at rest. Velocities are for the γ ray of 23.87 keV. The splitting has the sign of eQVzz, for the excited level's tabulated quadrupole moment Q of −132 mb (Stone, IAEA, INDC(NDS)-0833, 2021). A site's number counts its element's sites in the structure's order.", "The hyperfine field rests on the calculated magnetic order, leaves out its orbital and dipolar parts, and isn't given as a value. At Sb in Pd₂MnSb it was 15% too large (Phys. Rev. C 13, OSTI 7362589).", "The isomer shift is against CaSnO₃ or SnO₂, from the density at the nucleus by a straight line that is fitted to the measured shifts of 27 sites. How well it ranks similar crystals hasn't been tested.", "Spin–orbit coupling is left out, which can move the gradients at and beside Sn. In our tests it moved some heavy elements' by next to nothing, and Bi's in Bi₂Se₃ by over half.", "The gradients are those of the magnetic state, whose order, uneven filling of the orbitals or slight distortion can give a site a gradient or an asymmetry that the structure's symmetry forbids.", "The remaining notes are on the crystal's structure and ground state.", "r²SCAN puts the magnetic metals Cr, Fe and Co too low in energy beside many of their compounds, so one that has been made can seem unstable, most of all where that element is among its competing phases.", "r²SCAN can give a metal moments that are too large, or that the real one lacks, and can choose the wrong order."], "caution": "The crystal's structure or ground state is in some doubt; see the notes after the results.", "structure": {"cell": {"a": 8.399, "b": 8.716, "c": 10.048}, "sites": [["Zr", "8l", 0, 0.3001, 0.2371], ["Zr", "8m", 0.1853, 0, 0.1722], ["Zr", "8n", 0.3015, 0.3135, 0], ["Co", "4g", 0, 0.1655, 0], ["Co", "4i", 0, 0, 0.3751], ["Sn", "2b", 0, 0.5, 0.5], ["Sn", "2d", 0.5, 0, 0.5]], "relaxed_in": "r²SCAN", "starting_structure": "a calculated one from the Alexandria database"}, "values": {"sites": {"Sn1": {"isomer_shift_mm_per_s": 1.52, "quadrupole_splitting_mm_per_s": 0.08, "Vzz_1e21_V_per_m2": -0.96, "asymmetry": 0.03, "Vzz_axis": "along a", "contact_hyperfine_field_T": null}, "Sn2": {"isomer_shift_mm_per_s": 1.71, "quadrupole_splitting_mm_per_s": 0.04, "Vzz_1e21_V_per_m2": -0.5, "asymmetry": 0.49, "Vzz_axis": "along a", "contact_hyperfine_field_T": null}}, "mean_isomer_shift_mm_per_s": 1.62}, "ground_state": {"method": "r²SCAN", "program": "dft", "energy_above_hull_meV_per_atom": 116, "magnetic_order": "ferrimagnetic", "kind_of_order_is_decided_in_this_method": false}, "notes_on_the_results": {"notes": ["At Sn1 the calculation gives a contact hyperfine field of −24.1 T, counted as positive along the crystal's net spin moment.", "At Sn2 the calculation gives a contact hyperfine field of +26.2 T, counted as positive along the crystal's net spin moment.", "By Löwdin's projections, Sn1's valence shell holds 1.34 s and 3.30 p electrons, of which the p orbital along the axis of Vzz holds 1.10 electrons, and the two across it 1.10 each on average; Sn2's valence shell holds 1.35 s and 3.32 p electrons, of which the p orbital along the axis of Vzz holds 1.10 electrons, and the two across it 1.11 each on average. These counts move charge from anions to cations, so they compare only between sites with like neighbours, and to about 0.03 electron. In our tests an imbalance of under 0.2 electron followed the gradient poorly. In a few test crystals an s electron was worth about +3.6 mm/s of shift, and a p electron −0.4.", "The remaining notes are on the crystal's structure and ground state.", "The magnetic order is undecided, since the lowest states are too close to rank with confidence."]}, "run_times": {"this_property": ["r²SCAN single point with electric field gradients, 2 runs (18 atoms, spin-polarised): 3.9 min (256 k-points) and 6.9 min (8×8×8 k-mesh) on 16 vCPUs (Intel Xeon).", "r²SCAN single point (18 atoms, 256 k-points, spin-polarised): 3.1 min on 16 vCPUs (Intel Xeon).", "Together these used 3.7 vCPU-hours."]}}